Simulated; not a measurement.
{"title": "SiH₃* → SiH₂* + H*, at the two atoms of one dimer (Si–SiH₃ and Si–H) on Si(001)-2×1, strained by −1.5% in its plane", "sort": "decomposition of an adsorbed fragment", "process": "epitaxy on Si from the vapour, or its doping, pretreatment or contamination", "equation": "SiH₃* → SiH₂* + H*", "surface": "Si(001)-2×1, strained by −1.5% in its plane: rows of dimers, eight to a cell. It is clean but for the reacting site. The site is the two atoms of one dimer (Si and Si), of which the first bears SiH₃ and the second H. In the equation, * marks a group on the surface.", "series": [{"series": "decomposition of an adsorbed fragment, as the strain changes (reaction: SiH₃* → SiH₂* + H*; crystal: Si; face: (001)-2×1; cover of the other sites: none; other atom's group: H; at the two atoms of one dimer (Si–SiH₃ and Si–H))", "what_changes": "the strain", "here": "strained by −1.5% in its plane"}, {"series": "decomposition of an adsorbed fragment, as the reaction changes (crystal: Si; face: (001)-2×1; cover of the other sites: none; site: the two atoms of one dimer; other atom's group: H; strain: strained by −1.5% in its plane)", "what_changes": "the reaction", "here": "SiH₃* → SiH₂* + H*, at the two atoms of one dimer (Si–SiH₃ and Si–H)"}, {"series": "decomposition of an adsorbed fragment, as the crystal changes (reaction: SiH₃* → SiH₂* + H*; face: (001)-2×1; cover of the other sites: none; site: the two atoms of one dimer; other atom's group: H; strain: strained by −1.5% in its plane)", "what_changes": "the crystal", "here": "Si, at the two atoms of one dimer (Si–SiH₃ and Si–H)"}], "method": {"slab": "The slab has 7 atomic layers, and was built, before its strain, at the bulk's r²SCAN+rVV10 lattice constants. Its lowest two layers are held, as is the underside's ending of H. The top's reconstruction and cover were chosen, and weren't tested against others. For this record DFT relaxed all but the 64 held atoms of the slab's 149 (Si₁₁₃H₃₆), in a periodic cell of 15.14 by 15.14 Å at 90° (2.29 nm²) that is 25 Å high.", "dft": "Plane-wave PAW DFT in our DFT code, with a cutoff of 510 eV (around which the plane waves fade out), the single k-point (0.25, 0.25), Gaussian smearing of 0.02 eV and a dipole correction. Structures were converged on r²SCAN+rVV10's own forces, to 0.03 eV/Å unless a doubt says otherwise, by our optimiser, in which a learned potential only chooses the next point. Each energy is then a single point with a search for lower electronic states, magnetic ones included. The values in HSE06-D3(BJ), rev-vdW-DF2 and RPBE are such single points on r²SCAN+rVV10's structures, and not those methods' own minima or saddles. RPBE has no dispersion term, so can put a state that dispersion binds, as it does a large adsorbed molecule, far too high.", "search": "Paths were searched with the potential PET-MAD (PET-MAD-S 1.6, learned from r²SCAN without spin), with D3(BJ) added. From 13 choices of reacting atoms it relaxed 105 poses with the bonds half made, tried to climb from 19 of them to saddles, and drove the bonds from 10 other starts, and found 9 paths, repeats included. The choices were of these sorts: the group's H moves to a surface Si atom that is two bonds from its site, and its Si atom bonds to a surface Si atom that is bonded to its site; the group's H moves to a surface Si atom that is two bonds from its site, and its Si atom bonds to a surface Si atom that is two bonds from its site; the group's H moves to a surface Si atom that is two bonds from its site, and its Si atom bonds to a surface Si atom that is three or more bonds from its site; the group's H moves to a surface Si atom that is three or more bonds from its site, and its Si atom bonds to a surface Si atom that is bonded to its site; the group's H moves to a surface Si atom that is three or more bonds from its site, and its Si atom bonds to a surface Si atom that is two bonds from its site; the group's H moves to a surface Si atom that is three or more bonds from its site, and its Si atom bonds to a surface Si atom that is three or more bonds from its site. 4 of the lowest paths were then tried in DFT. The record gives one that runs downhill from the gas if there is one, and otherwise the lowest, preferring those without side reactions. Each saddle has a negative curvature in DFT, and was followed down on both sides. A lower path, or another reaction altogether, may exist.", "zero_point_terms": "They are harmonic, from the vibrations of 13 atoms at and around the reacting bonds, with all the others held. Each is for r²SCAN+rVV10's own states, and needn't suit a method whose value is between others.", "warnings": "The optimiser's points go through the program's interface for dynamics, which can warn of a trajectory's energy whenever the search jumps to an unrelated structure. A real change of electronic state at a given structure shows against its single point, and is then listed as a doubt."}, "known_errors": ["This sort of step missed our check against measurements. Against a barrier that we estimated from the measured lifetime of SiH₃ on Si(001) and an assumed prefactor, with zero-point terms added and the lowest of our mechanisms, r²SCAN+rVV10 was 0.34 eV too low (36% of its size). On the same structures the error was 0.34 eV (37%) in HSE06-D3(BJ), 0.53 eV (56%) in rev-vdW-DF2, 0.40 eV (43%) in RPBE.", "In 94 random steps of this kind, a second search with two to four times the tries found a path more than 0.1 eV lower, or one with no barrier, in 6, where barriers averaged 1.0 eV. Six slower ones hadn't ended, and neither search can find a mechanism that wasn't among its routes.", "On our structures, mostly of non-metals, VASP's single points repeated 133 of r²SCAN+rVV10's barriers to 0.008 eV on average (1% of their mean size), and 159 reaction energies to 0.012 eV (1%). A finer k-mesh moved such values by under 0.01 eV on average (under 1%), and by 0.17 eV at most.", "Energies are electronic ones, extrapolated to no smearing, with no zero-point, thermal or entropy terms and no spin–orbit coupling. They hold for this slab and coverage, and the slab's size wasn't varied for this case."], "doubts": ["Some of these results are doubtful; see the notes after them."], "reacting_bonds": {"site_and_mechanism": "the group's H moves to a surface Si atom that is three or more bonds from its site, and its Si atom bonds to a surface Si atom that is two bonds from its site", "bonds_to_form": ["H147–Si10", "Si146–Si15"], "bonds_to_break": ["Si146–H147"]}, "outcome": "One saddle was found on the path.", "values": [{"quantity": "barrier, for a part of the step", "definition": "The energy of the saddle less that of the surface before the step.", "eV": {"r²SCAN+rVV10": 0.85, "HSE06-D3(BJ)": 0.94, "rev-vdW-DF2": 1.0, "RPBE": 1.15}, "agreement": "The slab's 3 methods with dispersion span 0.15 eV, or 18% of r²SCAN+rVV10's value.", "zero_point_term_to_add_eV": {"r²SCAN+rVV10": -0.1}}, {"quantity": "reverse barrier, for a part of the step", "definition": "The energy of the saddle less that of the path's end.", "eV": {"r²SCAN+rVV10": 1.53, "HSE06-D3(BJ)": 1.51, "rev-vdW-DF2": 1.33, "RPBE": 1.38}, "agreement": "The slab's 3 methods with dispersion span 0.20 eV, or 13% of r²SCAN+rVV10's value.", "zero_point_term_to_add_eV": {"r²SCAN+rVV10": -0.12}}, {"quantity": "reaction energy", "definition": "The energy of the path's end less that of the surface before the step. It's negative where the step releases energy. The product is the minimum in which this path ends, and may not be the lowest.", "eV": {"r²SCAN+rVV10": -0.68, "HSE06-D3(BJ)": -0.57, "rev-vdW-DF2": -0.33, "RPBE": -0.23}, "agreement": "The slab's 3 methods with dispersion agree on the sign, and span 0.35 eV, or 51% of r²SCAN+rVV10's value. RPBE, without dispersion, has the same sign as r²SCAN+rVV10.", "zero_point_term_to_add_eV": {"r²SCAN+rVV10": 0.02}}, {"quantity": "reaction energy to the lowest product found", "definition": "The same equation's energy, to the lowest product of a separate search over sites and conformers, which was built by rule and relaxed by DFT. No path to that product was calculated. This case's series take this value. Its route or site, before it relaxed: the group's Si atom bridges to a Si atom of the next dimer along the row, and what it loses takes that dimer's other atom. In it Si15 is bonded to Si27, Si16, Si31 and Si146; Si16 is bonded to H147, Si28, Si32 and Si15; Si146 is bonded to H149, H148, Si11 and Si15; H147 is bonded to Si16.", "eV": {"r²SCAN+rVV10": -0.94, "HSE06-D3(BJ)": -0.88, "rev-vdW-DF2": -0.79, "RPBE": -0.7}, "agreement": "The slab's 3 methods with dispersion agree on the sign, and span 0.15 eV, or 16% of r²SCAN+rVV10's value. RPBE, without dispersion, has the same sign as r²SCAN+rVV10."}], "notes": ["Where two minima follow each other on the path, the saddle between them wasn't located. They can differ in conformation or in bonding.", "No rate is given, since the barrier or the vibrations that were calculated don't support one.", "HSE06-D3(BJ)'s values are less sure, since the program warned of the surface before the step, the saddle and the path's end (dispersion reference change)."], "states": {"about": "All of these are r²SCAN+rVV10's, unless a key names another method. An atom's number is its place in the cell, and a bonded neighbour is any atom within about 1.3 times the sum of the covalent radii, which at a saddle can be a mere contact. Energies count from the surface before the step, with any arriving gas far away. An imaginary wavenumber is from DFT's curvature along a direction that the optimiser's model gave, so its size is a lower limit. Stiff vibrations are the harmonic ones above 1300 cm⁻¹, of the atoms around the reacting bonds alone. Bader's charges are left out where their basins were doubtful, and on a slab with covalent bonds between like atoms, where their signs can mislead. Löwdin's are on another scale, and are too positive by the electrons that their orbitals miss, as their mean shows. Atoms' moments are Hirshfeld's. A slab's gap and edges are those of the whole thin slab at its k-points, surface states and underside included, so they aren't the material's own. Those points omit Γ, so they can overstate even the slab's gap, and serve only to compare states. The dipole is the whole cell's, and is positive where its positive end is on top.", "in_order": [{"state": "the surface before the step", "is": "a minimum", "energy_eV": 0.0, "lengths_Å": {"H147–Si10": 3.71, "Si146–Si15": 4.79, "Si146–H147": 1.49}, "stiff_vibrations_per_cm": [2184, 2210, 2219], "bonded_neighbours_Å": {"Si10": "Si22 2.32, Si26 2.32, Si9 2.34", "Si15": "Si31 2.31, Si27 2.32, Si16 2.32", "Si146": "H148 1.48, H149 1.48, H147 1.49, Si11 2.34", "H147": "Si146 1.49"}, "loewdin_charges_e": {"Si10": 0.25, "Si15": 0.24, "Si146": 0.42, "H147": -0.08, "mean of all atoms": 0.04}, "gap_eV": {"r²SCAN+rVV10": 0.8, "HSE06-D3(BJ)": 1.19}, "band_edges_from_the_vacuum_eV": {"r²SCAN+rVV10": {"highest_filled": -5.36, "lowest_empty": -4.56}, "HSE06-D3(BJ)": {"highest_filled": -5.53, "lowest_empty": -4.35}}, "dipole_e_Å": -0.21}, {"state": "the path's start", "is": "a minimum", "energy_eV": 0.0, "lengths_Å": {"H147–Si10": 3.65, "Si146–Si15": 4.79, "Si146–H147": 1.49}}, {"state": "intermediate 1", "is": "a minimum", "energy_eV": 0.01, "lengths_Å": {"H147–Si10": 3.7, "Si146–Si15": 4.31, "Si146–H147": 1.49}}, {"state": "the saddle", "is": "a saddle", "energy_eV": 0.85, "lengths_Å": {"H147–Si10": 1.63, "Si146–Si15": 4.36, "Si146–H147": 2.0}, "angles_deg": {"Si146–H147–Si10": 151, "H147–Si146–Si15": 106}, "imaginary_wavenumber_per_cm": 779, "stiff_vibrations_per_cm": [2190, 2217], "bonded_neighbours_Å": {"Si10": "H147 1.63, Si26 2.33, Si22 2.33, Si9 2.43", "Si15": "Si16 2.32, Si31 2.37, Si27 2.38", "Si146": "H149 1.49, H148 1.49, Si11 2.34", "H147": "Si10 1.63"}, "loewdin_charges_e": {"Si10": 0.14, "Si15": -0.14, "Si146": 0.34, "H147": -0.07, "mean of all atoms": 0.04}, "moments_muB": {"cell": 2.0, "Si9": 0.61, "Si146": 0.39, "Si10": 0.24}, "gap_eV": {"r²SCAN+rVV10": 0.56, "HSE06-D3(BJ)": 0.82}, "dipole_e_Å": -0.1}, {"state": "intermediate 2", "is": "a minimum", "energy_eV": 0.58, "lengths_Å": {"H147–Si10": 1.49, "Si146–Si15": 4.28, "Si146–H147": 3.5}}, {"state": "the path's end", "is": "a minimum", "energy_eV": -0.68, "lengths_Å": {"H147–Si10": 1.49, "Si146–Si15": 2.4, "Si146–H147": 4.21}, "stiff_vibrations_per_cm": [2155, 2161, 2178], "bonded_neighbours_Å": {"Si10": "H147 1.49, Si22 2.34, Si26 2.35, Si9 2.39", "Si15": "Si27 2.34, Si16 2.39, Si31 2.40, Si146 2.40", "Si146": "H148 1.49, H149 1.49, Si11 2.40, Si15 2.40", "H147": "Si10 1.49"}, "loewdin_charges_e": {"Si10": 0.16, "Si15": 0.01, "Si146": 0.35, "H147": -0.04, "mean of all atoms": 0.04}, "moments_muB": {"cell": 0.0, "Si16": -0.58, "Si9": 0.57}, "gap_eV": {"r²SCAN+rVV10": 0.82, "HSE06-D3(BJ)": 1.16}, "dipole_e_Å": -0.09}]}, "structures": {"about": "Positions in Å of the reacting groups and the atoms that hold them, with the vacuum along +z. The slab is periodic in its plane, so two bonded atoms may be printed a cell apart. The minima and saddles are r²SCAN+rVV10's.", "the path's start": "Si9 0.59 7.57 15.38; Si10 2.81 7.57 14.63; Si11 8.32 7.57 15.11; Si15 8.61 11.39 14.64; Si16 10.81 11.34 15.36; Si22 3.69 5.56 13.89; Si26 3.69 9.58 13.89; Si27 7.68 9.42 13.82; Si31 7.67 13.37 13.91; Si146 7.17 7.57 17.15; H147 5.71 7.59 16.83; H148 7.47 6.34 17.93; H149 7.50 8.77 17.95", "the saddle": "Si9 0.90 7.57 15.10; Si10 3.33 7.57 15.03; Si11 8.02 7.57 15.07; Si15 8.10 11.32 15.35; Si16 10.31 11.39 14.63; Si22 3.71 5.59 13.85; Si26 3.71 9.55 13.85; Si27 7.67 9.53 13.84; Si31 7.66 13.14 13.89; Si146 6.39 7.56 16.75; H147 4.47 7.58 16.19; H148 6.32 6.33 17.58; H149 6.34 8.76 17.62", "the path's end": "Si9 0.80 7.57 15.06; Si10 3.19 7.57 15.08; Si11 8.29 7.79 15.10; Si15 8.22 11.18 15.08; Si16 10.60 11.29 15.02; Si22 3.67 5.61 13.89; Si26 3.72 9.53 13.89; Si27 7.75 9.47 13.55; Si31 7.65 13.24 14.01; Si146 7.45 9.47 16.59; H147 3.70 7.56 16.48; H148 7.80 9.47 18.04; H149 5.96 9.45 16.46"}, "notes_on_the_results": {"doubts": ["The program warned of the lowest product in HSE06-D3(BJ) (dispersion reference change).", "The total spin changes between intermediate 1 and the saddle. The crossing between the spin states wasn't calculated, and may lie higher or slow the step.", "The total spin changes between the saddle and intermediate 2. The crossing between the spin states wasn't calculated, and may lie higher or slow the step."]}, "run_times": ["relaxations with the learned potential PET-MAD and D3(BJ) (149 atoms): 40 s on 8 vCPUs (Intel Xeon).", "r²SCAN+rVV10 relaxation in our DFT code, with the learned potential PET-MAD choosing the steps, 8 runs (149 atoms): 63 to 361 s each on 16 vCPUs (AMD EPYC, Intel Xeon).", "r²SCAN+rVV10 single point in our DFT code, with a search for lower electronic states, 30 runs (149 atoms): 157 to 1,019 s each on 16 vCPUs (AMD EPYC, AMD EPYC 9755, Intel Xeon, Intel Xeon 6975P-C).", "search for the step's paths with the learned potential PET-MAD and D3(BJ) (149 atoms): 5,525 s on 16 vCPUs (AMD EPYC).", "r²SCAN+rVV10 search for saddles and their ends in our DFT code, with the learned potential PET-MAD choosing the steps, 6 runs (149 atoms): 4,869 to 54,630 s each on 16 vCPUs (AMD EPYC, Intel Xeon).", "rev-vdW-DF2 single point in our DFT code, with a search for lower electronic states, 2 runs (149 atoms): 71 to 143 s each on 16 vCPUs (AMD EPYC, Intel Xeon).", "RPBE single point in our DFT code, with a search for lower electronic states, 2 runs (149 atoms): 57 to 109 s each on 16 vCPUs (AMD EPYC, Intel Xeon).", "HSE06-D3(BJ) single point in our DFT code, with a search for lower electronic states, 2 runs (149 atoms): 24 to 31 s each on one H100.", "rev-vdW-DF2 single points on 2 structures in our DFT code, with a search for lower electronic states, 2 runs (149 atoms): 348 to 830 s each on 16 vCPUs (AMD EPYC, Intel Xeon).", "RPBE single points on 2 structures in our DFT code, with a search for lower electronic states, 2 runs (149 atoms): 272 to 408 s each on 16 vCPUs (AMD EPYC, Intel Xeon).", "HSE06-D3(BJ) single points on 2 structures in our DFT code, with a search for lower electronic states, 2 runs (149 atoms): 46 to 48 s each on one H100.", "r²SCAN+rVV10 force constants by finite differences in our DFT code, 5 runs (149 atoms): 1,592 to 7,706 s each on 16 vCPUs (AMD EPYC, Intel Xeon).", "search for the lowest product with the learned potential PET-MAD and D3(BJ) (149 atoms): 467 s on 16 vCPUs (Intel Xeon)."]}